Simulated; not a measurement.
{"material": "amorphous As₃₆Se₆₄", "family": "infrared chalcogenide glasses", "design": {"base": "Se", "second": "As", "second_percent": 36, "third": null, "third_percent": 0, "fourth": null, "fourth_percent": 0}, "nominal_atomic_percent": {"As": 36.0, "Se": 64.0}, "method": "One cell of this glass, which learned potentials quenched from the melt and DFT then relaxed. One cell's values scatter about the glass's. The melts were cooled under a load, which was chosen to bring six trial glasses near their measured densities. So fast a quench leaves more disorder than a real glass has, and the composition may really crystallise or unmix. VASP then calculated the cells in r²SCAN+rVV10 at one k-point, without spin. A cell counts as relaxed if no force is over 0.15 eV/Å. A learned potential proposes how the ions follow a strain or a field, and directions in which it slides are pinned. That can leave one cell's modulus a fifth too high. The moduli are Voigt's averages, an upper bound. Neighbours are counted within 0.4 Å of the sum of their covalent radii but not across four-membered rings, and their means are over the atoms. The mean bond length averages each kind of bond's median. The formation energy is from the elements' crystals and molecules, whose runs had their own cutoff and k-meshes, with no correction. The electrons' responses are plain r²SCAN's. The spectrum is of independent electrons on a finer mesh, with the empty bands raised by HSE06's shift. Tauc's line is fitted where α is 100,000 to 400,000 per cm. The index is at 1550 nm, from that spectrum alone. The index leaves out the defects' absorption, below the Tauc gap or under 0.25 eV in r²SCAN. A nearly gapless cell's index can be a fifth from the others'.", "check_against_measurements": {"summary": "Against measurements on chalcogenide films and glasses, this method's mean error, and its root-mean-square error in a change, were: density 3% low and 4% (32 cases, and 1 with no value); Young's modulus 14% low and 20% (32 cases); index 7% high and 11% (18 cases); dielectric constant κ 4% high and 24% (8 cases, and 2 with no value); Tauc gap 22% low and 29% (27 cases). Over amorphous materials of all sorts, they were 1% high and 2% for 50 bond lengths, and 1% high and 13% for 53 coordination numbers. Between like materials the Tauc gap did no better than predicting no change. There were too few cases to judge dielectric constant κ. No formation energy or thermal conductivity was compared.", "properties": {"density": {"bar": "met", "least_change_taken_as_resolved": "10%"}, "Young's modulus": {"bar": "missed, with an error in a change of 20%, against a bar of 13% and 44% for predicting no change", "least_change_taken_as_resolved": "22%"}, "refractive index": {"bar": "missed, with an error in a change of 11%, against a bar of 3.5% and 22% for predicting no change", "least_change_taken_as_resolved": "13%"}, "mean bond length": {"bar": "missed, with an error in a change of 2.7% among films, against a bar of 2% and 22% for predicting no change", "least_change_taken_as_resolved": "4%"}, "mean coordination number": {"bar": "missed, with an error in a change of 13% (15% among films), against a bar of 10% and 69% for predicting no change", "least_change_taken_as_resolved": "17%"}}, "failed": {"Tauc gap, between like materials": "an error in a change of 29%, against a bar of 9% and 24% for predicting no change"}}, "atoms_in_the_cell": {"As": 36, "Se": 64}, "density_g_per_cm3": 4.376, "youngs_modulus_gpa": 14.448, "mean_coordination": 2.36, "mean_bond_length_angstrom": 2.423, "formation_energy_ev_per_atom": -0.03, "static_dielectric_constant": 9.637, "refractive_index": 2.763, "tauc_gap_ev": 1.599, "bulk_modulus_gpa": 12.98, "shear_modulus_gpa": 5.496, "electronic_dielectric_constant": 7.376, "hse06_gap_between_levels_at_gamma_ev": 1.84, "failures": [], "structure_from_the_learned_potential": {"cubic_cell_side_angstrom": 14.308, "positions_angstrom": {"As": [[1.882, 5.841, 12.477], [1.491, 10.187, 8.995], [0.54, 2.533, 4.543], [11.007, 4.147, 6.736], [8.002, 8.757, 14.173], [10.01, 2.325, 3.794], [12.896, 6.509, 12.392], [6.137, 14.104, 9.844], [12.698, 1.451, 11.446], [6.567, 4.301, 1.603], [9.736, 5.115, 9.985], [4.791, 9.296, 1.335], [9.084, 10.29, 6.351], [0.845, 13.35, 7.204], [10.859, 9.081, 3.521], [8.449, 5.209, 13.31], [10.256, 9.244, 9.508], [1.74, 0.788, 11.271], [6.878, 0.645, 6.432], [5.276, 8.167, 11.967], [12.868, 11.281, 5.507], [11.306, 9.742, 13.275], [6.695, 8.083, 5.582], [4.919, 3.089, 11.403], [4.803, 10.706, 9.806], [3.251, 12.868, 1.329], [7.579, 13.697, 14.119], [2.276, 11.998, 5.659], [0.745, 6.571, 8.76], [9.409, 13.567, 11.13], [13.558, 8.148, 1.194], [14.056, 5.648, 5.816], [3.775, 9.227, 3.627], [2.077, 10.954, 13.148], [8.928, 5.727, 4.269], [6.355, 5.961, 9.294]], "Se": [[12.669, 6.81, 9.142], [0.663, 10.738, 4.446], [7.362, 7.413, 10.983], [14.142, 3.272, 1.327], [8.586, 3.456, 0.653], [9.357, 0.679, 13.104], [1.378, 4.775, 4.29], [11.665, 13.831, 10.351], [0.032, 1.568, 9.703], [4.703, 1.708, 9.427], [4.297, 2.581, 5.215], [1.528, 11.194, 1.219], [5.682, 13.238, 7.647], [11.026, 3.352, 9.055], [11.912, 1.015, 3.037], [10.558, 1.886, 6.107], [4.013, 8.397, 9.912], [6.934, 8.464, 1.995], [9.583, 7.001, 0.211], [2.731, 2.737, 12.4], [4.17, 6.854, 4.002], [13.285, 13.663, 5.744], [5.338, 11.639, 1.526], [14.248, 4.574, 11.859], [1.304, 1.781, 2.386], [12.541, 11.781, 13.652], [8.627, 13.61, 5.385], [8.768, 5.115, 6.611], [3.056, 10.251, 7.142], [1.68, 7.711, 1.431], [8.613, 14.054, 1.916], [2.704, 11.872, 10.258], [14.234, 11.473, 12.067], [9.628, 10.45, 0.569], [5.492, 0.67, 4.485], [14.009, 11.58, 8.358], [12.97, 7.889, 3.523], [8.338, 0.734, 9.501], [11.514, 11.416, 3.493], [4.278, 5.142, 10.188], [0.074, 0.62, 12.987], [7.454, 9.035, 7.65], [0.351, 4.403, 7.836], [2.276, 1.674, 6.009], [10.399, 4.353, 12.185], [5.176, 2.27, 1.51], [7.468, 12.678, 3.559], [5.637, 10.538, 12.099], [12.268, 1.86, 0.902], [5.575, 10.128, 4.942], [9.618, 10.244, 11.593], [3.194, 13.112, 13.242], [12.757, 6.037, 0.49], [7.148, 4.092, 3.937], [10.666, 8.507, 5.876], [10.964, 4.539, 3.616], [2.125, 5.583, 0.647], [10.148, 11.309, 8.243], [12.61, 9.027, 9.992], [5.689, 1.009, 13.942], [0.954, 7.606, 6.576], [0.607, 7.895, 12.337], [4.76, 6.852, 6.27], [7.621, 3.966, 9.719]]}}, "structure_relaxed_by_dft": {"cubic_cell_side_angstrom": 14.328, "positions_angstrom": {"As": [[1.721, 5.726, 12.414], [1.375, 10.245, 9.24], [0.682, 2.37, 4.294], [11.051, 4.164, 6.773], [7.99, 8.923, 14.183], [9.931, 2.3, 3.911], [12.774, 6.464, 12.421], [6.095, 14.178, 9.911], [12.586, 1.357, 11.616], [6.493, 4.398, 1.791], [9.694, 5.109, 10.099], [4.799, 9.745, 1.373], [9.179, 10.108, 6.267], [0.839, 13.381, 7.482], [11.193, 9.121, 3.516], [8.283, 5.161, 13.397], [10.305, 9.208, 9.503], [1.652, 0.777, 11.293], [7.002, 0.468, 6.517], [5.538, 8.581, 11.935], [13.183, 11.43, 5.406], [11.399, 9.701, 13.24], [6.659, 7.964, 5.528], [4.866, 3.086, 11.361], [4.763, 10.592, 9.36], [2.884, 13.035, 1.286], [7.323, 13.768, 14.276], [2.467, 12.078, 5.963], [0.846, 6.768, 8.506], [9.216, 13.607, 11.276], [13.795, 8.259, 1.079], [14.255, 5.328, 5.659], [3.786, 9.302, 3.644], [2.118, 10.894, 13.063], [9.013, 5.805, 4.317], [6.305, 5.979, 9.32]], "Se": [[12.798, 6.797, 9.079], [1.003, 11.357, 4.249], [7.43, 7.342, 11.01], [13.891, 3.174, 1.268], [8.478, 3.502, 0.836], [8.987, 0.809, 13.144], [1.685, 4.562, 4.221], [11.51, 13.775, 10.56], [14.163, 1.53, 9.818], [4.658, 1.721, 9.374], [4.412, 2.386, 5.3], [1.46, 11.088, 1.06], [5.64, 13.191, 7.757], [11.131, 3.473, 9.147], [11.805, 0.948, 3.166], [10.375, 1.913, 6.277], [3.982, 8.379, 10.055], [6.99, 9.066, 2.034], [9.387, 6.998, 0.231], [2.665, 2.748, 12.401], [4.164, 6.887, 3.931], [13.36, 13.79, 5.955], [4.948, 12.071, 2.088], [14.06, 4.47, 11.937], [1.215, 1.693, 2.038], [12.644, 11.747, 13.639], [8.77, 13.471, 5.464], [8.907, 5.314, 6.708], [2.654, 9.977, 7.204], [1.896, 7.673, 1.232], [8.717, 13.986, 1.858], [2.861, 11.979, 10.101], [14.273, 11.435, 12.009], [9.753, 10.453, 0.525], [5.779, 0.648, 4.477], [13.921, 11.599, 8.504], [13.377, 8.091, 3.468], [8.321, 0.703, 9.505], [11.688, 11.522, 3.524], [4.235, 5.16, 10.264], [0.061, 0.495, 13.056], [7.593, 8.821, 7.585], [0.659, 4.48, 7.847], [2.359, 1.282, 5.674], [10.242, 4.242, 12.316], [5.034, 2.365, 1.786], [7.789, 12.534, 3.555], [6.121, 10.847, 11.425], [12.05, 1.702, 0.964], [5.56, 10.084, 5.073], [9.755, 10.305, 11.563], [3.237, 13.044, 13.209], [12.768, 6.21, 0.557], [7.136, 4.258, 4.131], [10.975, 8.501, 5.845], [10.973, 4.486, 3.687], [2.01, 5.469, 0.559], [10.097, 11.229, 8.171], [12.64, 8.974, 10.021], [5.477, 1.137, 14.215], [0.879, 7.504, 6.196], [0.462, 7.814, 12.31], [4.703, 6.772, 6.213], [7.584, 3.968, 9.703]]}}, "run_times": ["melt and quench on a learned NEP in LAMMPS, and an anneal on PET-MAD-S 1.6, 6 runs (100 atoms): 827 to 885 s each on 4 vCPUs (AMD EPYC, Intel Xeon).", "r²SCAN+rVV10 relaxation in VASP, 6 runs (100 atoms): 486 to 1,568 s each on 16 vCPUs (AMD EPYC).", "r²SCAN response to a field in VASP, 4 runs (100 atoms): 965 to 2,061 s each on 16 vCPUs (AMD EPYC).", "r²SCAN+rVV10 force constants in VASP, 4 runs (100 atoms): 371 to 847 s each on 16 vCPUs (AMD EPYC, Intel Xeon).", "r²SCAN+rVV10 elastic constants in VASP, 6 runs (100 atoms): 605 to 753 s each on 16 vCPUs (AMD EPYC, Intel Xeon).", "HSE06 levels in VASP, 4 runs (100 atoms): 133 to 297 s each on 16 vCPUs (AMD EPYC).", "r²SCAN optical spectrum in VASP, 4 runs (100 atoms): 310 to 749 s each on 16 vCPUs (AMD EPYC, Intel Xeon)."]}